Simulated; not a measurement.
{"formula": "La5Ti5O17", "space_group": "Pnnm", "property": "relaxed structure and formation energy", "method": {"name": "r²SCAN", "program": "dft", "known_error": "On oxides and halides in our tests, it missed measured formation enthalpies by 0.07 eV per atom and volumes by 1% on average. Its competing phases and elements may have used any of our builds. Put on one zero, their energies agreed within 0.13 meV per atom in nine of ten, but about one magnetic run in fifty ended in another state."}, "notes": ["The hull is built from a list of measured and predicted phases of these elements, in the same method. Most of those were relaxed by a learned potential and then loosely by DFT, which in a few left the potential's cell as it was.", "In our tests the cohesive energies of 22 transition metals missed by 0.4 eV per atom on average, and a compound carries its elements' errors in proportion.", "The states at the Fermi level are averaged over about 0.1 eV.", "A label such as La1 counts that element's sites, in the structure's order.", "The crystal's relaxation began in space group Pmn2_1 with 54 atoms in the primitive cell, and ended within 0.03 Å of the higher symmetry of space group Pnnm.", "The formation energy is relative to double hcp La, ω-Ti (lower in r²SCAN than its usual form) and O₂ molecules.", "Without a U, r²SCAN can turn an insulating oxide or halide with moments into a metal.", "r²SCAN can give a metal moments that are too large, or that the real one lacks, and can choose the wrong order."], "caution": "Some of these results are doubtful; see the notes after them.", "structure": {"cell": {"a": 5.516, "b": 31.286, "c": 3.95}, "sites": [["La", "2a", 0, 0, 0], ["La", "4g", 0.0824, 0.2126, 0], ["La", "4g", 0.4891, 0.0922, 0], ["Ti", "2c", 0, 0.5, 0], ["Ti", "4g", 0.044, 0.3222, 0], ["Ti", "4g", 0.4937, 0.5919, 0], ["O", "2d", 0, 0.5, 0.5], ["O", "4g", 0.006, 0.9164, 0], ["O", "4g", 0.1761, 0.7242, 0], ["O", "4g", 0.1966, 0.3794, 0], ["O", "4g", 0.208, 0.5512, 0], ["O", "4g", 0.2835, 0.6368, 0], ["O", "4g", 0.2942, 0.4654, 0], ["O", "4g", 0.3094, 0.2886, 0], ["O", "4g", 0.4931, 0.8284, 0]], "relaxed_in": "r²SCAN", "before_relaxation": {"source": "a calculated one from the Materials Project", "space_group": "Pmn2_1", "cell": {"a": 3.949, "b": 5.501, "c": 31.272}, "sites": [["La", "2a", 0, 0.1749, 0], ["La", "2a", 0, 0.2434, 0.2135], ["La", "2a", 0, 0.3223, 0.4265], ["La", "2a", 0, 0.7319, 0.3058], ["La", "2a", 0, 0.7576, 0.1209], ["Ti", "2a", 0, 0.2171, 0.8909], ["Ti", "2a", 0, 0.2567, 0.7134], ["Ti", "2a", 0, 0.2898, 0.5359], ["Ti", "2a", 0, 0.7512, 0.805], ["Ti", "2a", 0, 0.7594, 0.622], ["O", "2a", 0, 0.0483, 0.6622], ["O", "2a", 0, 0.062, 0.8337], ["O", "2a", 0, 0.0686, 0.4893], ["O", "2a", 0, 0.2365, 0.2969], ["O", "2a", 0, 0.252, 0.1301], ["O", "2a", 0, 0.4365, 0.9377], ["O", "2a", 0, 0.4496, 0.593], ["O", "2a", 0, 0.4644, 0.7648], ["O", "2a", 0, 0.5402, 0.8504], ["O", "2a", 0, 0.5532, 0.6791], ["O", "2a", 0, 0.5564, 0.5016], ["O", "2a", 0, 0.7428, 0.042], ["O", "2a", 0, 0.7432, 0.2134], ["O", "2a", 0, 0.7487, 0.3848], ["O", "2a", 0, 0.9503, 0.9251], ["O", "2a", 0, 0.9608, 0.748], ["O", "2a", 0, 0.9717, 0.5768]]}}, "values": {"formation_energy_eV_per_atom": -3.619, "energy_above_hull_meV_per_atom": 0, "cohesive_energy_eV_per_atom": 7.0, "band_gap_eV": 0.0, "states_at_fermi_level_per_eV_per_atom": 0.12, "unenhanced_sommerfeld_coefficient_mJ_per_K2_per_mol_of_atoms": 0.28, "density_g_per_cm3": 5.87, "volume_Å3_per_atom": 12.62, "magnetic_order": "ferrimagnetic", "kind_of_order_is_decided_in_this_method": false, "net_moment_μB_per_formula_unit": 0.24, "dimensions_of_bonding": 3, "is_polar": false, "nearest_neighbours_Å": {"Ti–O": 1.8, "La–O": 2.41}, "neighbours": {"La1 and La3": "12 O at 2.45 to 3.16 Å [distorted LaO₁₂ cuboctahedron]", "La2": "9 O (7 at 2.41 to 2.69 and 2 at 3.17 Å) [1 more O at 3.42 Å]", "Ti1 and Ti3": "6 O at 1.82 to 2.14 Å [TiO₆ octahedron, uneven bonds, angles 83 to 102°]", "Ti2": "6 O at 1.80 to 2.22 Å [TiO₆ octahedron, uneven bonds, angles 80 to 101°]", "O1": "2 Ti at 1.98 Å (180° apart) and 4 La (2 at 2.76 and 2 at 2.88 Å)", "O2": "2 Ti at 1.99 Å (165° apart) and 3 La (1 at 2.62, 1 at 2.74 and 1 at 2.80 Å)", "O3 and O8": "1 Ti at 1.80 to 1.89 Å and 3 La at 2.41 to 2.69 Å", "O4 and O9": "2 Ti at 1.93 to 2.00 Å (143 to 164° apart) and 2 La at 2.45 to 2.67 Å", "O5 and O7": "2 Ti at 1.95 to 2.14 Å (157 to 165° apart) and 4 La (2 at 2.52 to 2.59 and 2 at 3.01 to 3.16 Å)", "O6": "2 Ti at 1.82 and 2.22 Å (165° apart) and 4 La (2 at 2.85 and 2 at 3.17 Å)"}, "shortest_distances_of_other_pairs_Å": {"La–Ti": 3.32, "Ti–Ti": 3.7, "La–La": 3.95}, "lowest_mixture_of_other_formulas": [{"formula": "La2Ti2O7", "space_group": "P2_1", "share_of_atoms": 0.815, "formation_energy_eV_per_atom": -3.639, "structure_is_from": "the Materials Project"}, {"formula": "LaTiO3", "space_group": "Pnma", "share_of_atoms": 0.185, "formation_energy_eV_per_atom": -3.521, "structure_is_from": "the Materials Project"}], "energy_above_that_mixture_meV_per_atom": -2}, "measured": ["Measured on La5Ti5O17 (P21/c): volume 12.55 Å³/atom (293 K, diffraction)."], "notes_on_the_results": {"notes": ["DFT reaches this structure both by itself and after a learned potential has taken the relaxation's first steps. No distortion of lower symmetry was looked for, except any that an order of spins or orbitals brings, so the crystal may be unstable against one.", "Through its 12 O, La1 shares faces with 6 La and 8 Ti, and corners with 10 La. Through its 9 O, La2 shares faces with 3 La and 2 Ti, edges with 4 La and 1 Ti, and corners with 2 La and 4 Ti. Through its 12 O, La3 shares faces with 5 La and 8 Ti, and corners with 9 La. Through its 6 O, Ti1 shares faces with 8 La, and corners with 6 Ti (Ti–O–Ti 157 to 180°). Through its 6 O, Ti2 shares faces with 4 La, an edge with 1 La, and corners with 2 La and 4 Ti (Ti–O–Ti 143 to 165°). Through its 6 O, Ti3 shares faces with 6 La, and corners with 2 La and 6 Ti (Ti–O–Ti 143 to 165°).", "Another structure of this formula, in space group P2_1/c, lies 5 meV per atom below the crystal, which counts as a tie, and has nearly the same volume.", "The magnetic order is undecided, since the lowest states are too close to rank with confidence.", "Its Fermi level lies about 0.5 eV above a gap of about 2.9 eV, with 2 electrons between them for every 54 atoms. A functional without exact exchange, or a high symmetry, can spread out a carrier that the real crystal traps."]}, "run_times": {"relaxation_and_ground_state": ["The learned potential PET-MAD, first guess at the structure, which DFT may not use (54 atoms): 21 s on 4 vCPUs (AMD EPYC).", "r²SCAN single point, 14 runs: from 10 s (54 atoms, 36 k-points, light settings) to 84 s (54 atoms, 140 k-points, spin-polarised) on 16 vCPUs, summing to 8.3 min.", "r²SCAN relaxation, 4 runs (54 atoms): from 67 s (60 k-points, 7 steps) to 6.4 min (60 k-points, spin-polarised, 9 steps) on 16 vCPUs, summing to 11 min.", "r²SCAN single point with band energies (54 atoms, 140 k-points, bands at 99 k-points, spin-polarised): 2.1 min on 16 vCPUs (AMD EPYC).", "Together these used 5.7 vCPU-hours."]}}